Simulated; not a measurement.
{"material": "amorphous H₃₇C₃₅B₂₈ at 2.288 g/cm³", "family": "covalent amorphous films", "design": {"base": "C", "second": "B", "second_percent": 28, "third": "H", "third_percent": 37, "fourth": null, "fourth_percent": 0, "packing": 100}, "nominal_atomic_percent": {"B": 28.0, "C": 35.0, "H": 37.0}, "method": "One cell of this glass, which learned potentials quenched from the melt and DFT then relaxed. One cell's values scatter about the glass's. Springs hindered gas molecules from forming while it was hot, and where there is Si they also hinder any O from bonding to C or H. The density is an input. So fast a quench leaves far more dangling bonds than a real film has, and the composition may really crystallise or unmix. VASP then calculated the cells in r²SCAN+rVV10 at one k-point, without spin. A cell counts as relaxed if no force is over 0.15 eV/Å. A learned potential proposes how the ions follow a strain or a field, and directions in which it slides are pinned. That can leave one cell's modulus a fifth too high. The moduli are Voigt's averages, an upper bound. Neighbours are counted within 0.4 Å of the sum of their covalent radii but not across four-membered rings, and their means are over the atoms other than hydrogen. The mean bond length averages each kind of bond's median, and leaves out bonds to hydrogen. The formation energy is from the elements' crystals and molecules, whose runs had their own cutoff and k-meshes, with no correction. The electrons' responses are plain r²SCAN's. The spectrum is of independent electrons on a finer mesh, with the empty bands raised by HSE06's shift. The index is at 633 nm, from ε∞ in a finite field, with that spectrum's dispersion. A defect's absorption can pull a cell's index below √ε∞.", "check_against_measurements": {"summary": "Against measurements on deposited films, at their measured densities, this method's mean error, and its root-mean-square error in a change, were: Young's modulus 15% high and 31% (9 cases, and 4 with no value); index 31% high and 76% (10 cases, and 7 with no value); dielectric constant κ 4% low and 23% (13 cases, and 1 with no value). Over amorphous materials of all sorts, they were 1% high and 2% for 50 bond lengths, and 1% high and 13% for 53 coordination numbers. The index did no better than predicting no change. No formation energy or thermal conductivity was compared.", "properties": {"Young's modulus": {"bar": "missed, with an error in a change of 31%, against a bar of 22% and 143% for predicting no change", "least_change_taken_as_resolved": "37%"}, "dielectric constant κ": {"bar": "missed, with an error in a change of 23%, against a bar of 15% and 40% for predicting no change", "least_change_taken_as_resolved": "27%"}, "mean bond length": {"bar": "missed, with an error in a change of 2.7% among films, against a bar of 2% and 22% for predicting no change", "least_change_taken_as_resolved": "4%"}, "mean coordination number": {"bar": "missed, with an error in a change of 13% (15% among films), against a bar of 10% and 69% for predicting no change", "least_change_taken_as_resolved": "17%"}}, "failed": {"refractive index": "an error in a change of 76%, against a bar of 3.5% and 18% for predicting no change"}}, "atoms_in_the_cell": {"B": 37, "C": 47, "H": 49}, "density_g_per_cm3": 2.288, "youngs_modulus_gpa": 294.227, "mean_coordination": 4.369, "mean_bond_length_angstrom": 1.601, "formation_energy_ev_per_atom": 0.242, "pressure_gpa": 25.932, "bulk_modulus_gpa": 204.032, "shear_modulus_gpa": 116.789, "failures": [], "structure_from_the_learned_potential": {"cubic_cell_side_angstrom": 9.028, "positions_angstrom": {"B": [[3.442, 1.474, 5.678], [8.098, 0.78, 3.055], [1.193, 3.338, 5.608], [1.906, 0.75, 4.985], [3.211, 7.466, 0.423], [7.234, 0.214, 1.774], [0.685, 1.464, 6.024], [1.776, 3.383, 0.45], [5.397, 7.512, 4.794], [8.837, 0.291, 6.875], [0.957, 1.247, 7.728], [2.556, 2.069, 3.976], [2.241, 1.86, 6.76], [5.999, 7.421, 0.423], [4.414, 0.996, 0.571], [0.527, 7.788, 6.541], [0.425, 2.482, 8.69], [6.477, 1.834, 5.781], [3.665, 8.565, 7.287], [5.833, 1.779, 4.286], [4.207, 2.044, 4.193], [5.595, 0.092, 2.386], [2.243, 7.511, 2.599], [7.337, 0.968, 6.865], [2.145, 0.61, 3.233], [0.857, 8.587, 8.034], [1.84, 6.933, 4.304], [2.354, 0.342, 7.977], [2.768, 8.318, 4.15], [0.21, 7.899, 0.441], [7.139, 0.119, 5.361], [3.461, 5.051, 8.367], [0.352, 0.001, 5.282], [6.958, 1.417, 0.216], [2.155, 8.031, 6.907], [3.591, 1.323, 2.827], [4.851, 2.551, 5.645]], "C": [[5.823, 5.033, 4.614], [1.24, 3.735, 8.089], [1.766, 3.446, 4.131], [5.503, 6.311, 3.919], [7.2, 4.524, 4.445], [6.476, 0.598, 8.041], [6.565, 5.245, 2.098], [6.443, 7.813, 5.813], [8.211, 5.319, 5.183], [7.629, 2.552, 6.555], [2.497, 6.234, 8.722], [6.169, 7.789, 1.935], [2.858, 4.715, 2.441], [5.892, 1.225, 1.345], [3.392, 4.147, 7.057], [1.973, 3.91, 1.844], [2.785, 4.56, 3.943], [3.61, 8.85, 8.869], [4.513, 5.112, 0.508], [5.416, 5.027, 6.059], [4.844, 0.571, 3.677], [2.108, 3.466, 6.916], [8.251, 8.92, 4.267], [5.186, 4.712, 1.775], [7.391, 5.427, 0.915], [6.471, 6.607, 2.81], [3.891, 5.54, 1.818], [7.918, 2.624, 0.04], [5.363, 6.137, 8.827], [8.792, 5.185, 1.231], [4.171, 2.324, 8.854], [8.833, 2.687, 5.686], [1.716, 8.16, 5.413], [4.262, 8.516, 4.646], [4.503, 3.903, 6.297], [0.91, 3.547, 2.844], [6.799, 5.801, 8.812], [7.459, 4.357, 2.988], [3.547, 7.015, 1.865], [4.217, 0.146, 5.984], [8.886, 4.666, 2.638], [0.905, 7.956, 1.864], [2.594, 5.735, 4.865], [7.395, 3.322, 7.8], [1.117, 0.391, 2.11], [7.872, 8.536, 0.553], [6.888, 8.288, 8.536]], "H": [[6.382, 2.396, 3.473], [2.053, 5.398, 5.742], [0.759, 4.702, 8.004], [0.165, 4.53, 0.496], [3.752, 4.132, 4.202], [4.311, 7.618, 2.309], [5.237, 4.269, 4.115], [3.125, 2.695, 0.042], [1.581, 0.765, 1.203], [8.016, 5.28, 6.245], [0.07, 6.913, 8.81], [3.537, 6.084, 5.249], [7.257, 3.337, 2.686], [0.451, 2.606, 2.614], [7.906, 4.268, 7.721], [5.02, 6.403, 7.836], [0.196, 4.973, 5.062], [0.332, 6.095, 1.145], [7.336, 7.731, 7.737], [0.176, 1.007, 2.069], [7.751, 3.257, 0.895], [4.199, 2.202, 7.787], [7.462, 6.749, 3.229], [7.185, 7.052, 5.914], [8.172, 7.886, 3.979], [8.526, 2.57, 4.659], [0.204, 5.503, 3.228], [0.744, 6.749, 3.958], [3.188, 7.3, 7.018], [0.126, 7.607, 2.527], [4.534, 6.191, 3.5], [0.057, 6.731, 6.54], [1.786, 6.376, 7.932], [6.287, 5.0, 6.693], [8.221, 6.345, 4.869], [7.374, 6.011, 7.929], [5.425, 0.716, 7.891], [4.811, 3.129, 0.114], [8.167, 1.928, 3.214], [1.169, 2.265, 0.715], [5.215, 0.475, 6.21], [7.147, 3.564, 4.906], [4.903, 5.957, 6.283], [3.658, 1.662, 1.679], [5.83, 2.156, 1.886], [6.329, 3.514, 7.909], [4.96, 3.723, 2.157], [5.911, 7.898, 6.741], [1.921, 5.824, 0.512]]}}, "structure_relaxed_by_dft": {"cubic_cell_side_angstrom": 9.028, "positions_angstrom": {"B": [[3.313, 1.494, 5.669], [8.046, 0.762, 3.072], [1.199, 3.414, 5.616], [1.869, 0.668, 4.879], [3.235, 7.472, 0.425], [7.228, 0.193, 1.775], [0.716, 1.448, 6.03], [1.628, 3.515, 0.477], [5.387, 7.513, 4.806], [8.876, 0.27, 6.897], [1.023, 1.268, 7.75], [2.487, 2.052, 3.953], [2.263, 1.99, 6.812], [5.997, 7.42, 0.421], [4.448, 1.015, 0.574], [0.547, 7.758, 6.539], [0.434, 2.493, 8.697], [6.665, 1.738, 5.698], [3.656, 8.572, 7.278], [5.741, 1.851, 4.367], [4.153, 1.985, 4.143], [5.597, 0.086, 2.402], [2.222, 7.482, 2.61], [7.405, 0.924, 6.894], [2.107, 0.589, 3.182], [0.811, 8.578, 8.05], [1.854, 6.918, 4.336], [2.362, 0.287, 8.087], [2.789, 8.305, 4.116], [0.204, 7.871, 0.437], [7.208, 9.02, 5.465], [3.449, 5.1, 8.36], [0.337, 9.025, 5.266], [6.95, 1.373, 0.235], [2.148, 8.048, 6.935], [3.551, 1.281, 2.796], [4.607, 2.681, 5.525]], "C": [[5.844, 5.049, 4.632], [1.2, 3.832, 8.099], [1.77, 3.469, 4.143], [5.522, 6.325, 3.926], [7.22, 4.55, 4.446], [6.456, 0.608, 8.029], [6.551, 5.236, 2.086], [6.401, 7.769, 5.884], [8.241, 5.351, 5.174], [7.687, 2.516, 6.559], [2.524, 6.289, 8.703], [6.194, 7.789, 1.922], [2.856, 4.744, 2.448], [5.888, 1.222, 1.374], [3.392, 4.207, 7.078], [1.947, 3.955, 1.863], [2.817, 4.571, 3.941], [3.622, 8.876, 8.906], [4.488, 5.129, 0.509], [5.467, 5.013, 6.087], [4.856, 0.575, 3.687], [2.101, 3.528, 6.955], [8.212, 8.868, 4.272], [5.171, 4.706, 1.774], [7.381, 5.425, 0.899], [6.477, 6.592, 2.803], [3.895, 5.554, 1.818], [7.912, 2.573, 0.066], [5.353, 6.149, 8.835], [8.781, 5.151, 1.215], [4.215, 2.344, 8.849], [8.868, 2.717, 5.671], [1.701, 8.116, 5.401], [4.268, 8.53, 4.657], [4.492, 3.926, 6.306], [0.899, 3.579, 2.865], [6.797, 5.774, 8.781], [7.445, 4.354, 2.984], [3.544, 7.038, 1.881], [4.175, 0.213, 5.973], [8.866, 4.678, 2.635], [0.891, 7.91, 1.864], [2.656, 5.736, 4.89], [7.399, 3.27, 7.81], [1.083, 0.368, 2.06], [7.867, 8.527, 0.536], [6.886, 8.283, 8.507]], "H": [[6.401, 2.426, 3.596], [2.12, 5.401, 5.777], [0.685, 4.779, 7.97], [0.043, 4.397, 0.519], [3.788, 4.136, 4.162], [4.313, 7.626, 2.353], [5.271, 4.289, 4.116], [3.218, 2.758, 0.043], [1.544, 0.748, 1.148], [8.08, 5.267, 6.243], [0.058, 6.91, 8.741], [3.61, 6.087, 5.261], [7.248, 3.325, 2.693], [0.446, 2.634, 2.618], [7.891, 4.225, 7.733], [4.994, 6.409, 7.847], [0.23, 5.035, 4.998], [0.401, 5.988, 1.036], [7.339, 7.696, 7.735], [0.146, 0.968, 2.044], [7.723, 3.225, 0.91], [4.228, 2.151, 7.79], [7.482, 6.724, 3.189], [7.055, 6.928, 6.031], [8.159, 7.833, 3.971], [8.58, 2.579, 4.635], [0.161, 5.541, 3.201], [0.795, 6.702, 3.908], [3.313, 7.334, 7.011], [0.086, 7.597, 2.519], [4.559, 6.178, 3.489], [0.071, 6.701, 6.567], [1.81, 6.456, 7.902], [6.352, 4.94, 6.698], [8.213, 6.393, 4.905], [7.371, 5.972, 7.895], [5.411, 0.713, 7.836], [4.913, 3.132, 0.04], [8.163, 1.915, 3.231], [1.174, 2.31, 0.728], [5.166, 0.591, 6.187], [7.182, 3.593, 4.906], [4.989, 5.948, 6.347], [3.686, 1.735, 1.695], [5.854, 2.154, 1.923], [6.32, 3.434, 7.884], [4.965, 3.71, 2.163], [5.832, 7.935, 6.785], [1.932, 5.847, 0.473]]}}, "run_times": ["melt and quenches on learned NEPs in LAMMPS, and an anneal on PET-MAD-S 1.6, 6 runs (133 to 136 atoms): 9,072 to 10,923 s each on 4 vCPUs (AMD EPYC).", "r²SCAN+rVV10 relaxation in VASP, 6 runs (133 to 136 atoms): 399 to 1,210 s each on 16 vCPUs (AMD EPYC, Intel Xeon).", "r²SCAN response to a field in VASP, 4 runs (135 to 136 atoms): 341 to 740 s each on 16 vCPUs (AMD EPYC, Intel Xeon).", "r²SCAN+rVV10 force constants in VASP, 3 runs (135 to 136 atoms): 536 to 1,068 s each on 16 vCPUs (AMD EPYC).", "r²SCAN+rVV10 elastic constants in VASP, 6 runs (133 to 136 atoms): 945 to 3,603 s each on 16 vCPUs (AMD EPYC, Intel Xeon).", "HSE06 levels in VASP, 4 runs (135 to 136 atoms): 53 to 91 s each on 16 vCPUs (AMD EPYC, Intel Xeon).", "r²SCAN optical spectrum in VASP, 4 runs (135 to 136 atoms): 239 to 394 s each on 16 vCPUs (AMD EPYC).", "r²SCAN+rVV10 force constants in VASP, with no result: 679 s on 16 vCPUs (AMD EPYC)."]}